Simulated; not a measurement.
{"formula": "Ra2YbTaO6", "space_group": "Fm-3m", "property": "orbital make-up of the electronic states", "method": {"name": "r²SCAN, with Löwdin's projections of the states", "program": "our DFT code", "known_error": "In our tests on 61 crystals, our DFT code and VASP agreed within 0.05 eV on a centre and 1 point on a share nine times in ten, but another choice of orbitals often changes a share by 10 to 60% of itself, and typically moves a centre by 0.1 eV, or by 0.3 for an early metal's d and 0.7 for a metal's p."}, "notes": ["Our DFT code projects the states on free atoms' orbitals, made orthogonal by Löwdin's method, and our own script averages over energy, so counts and shares are approximate.", "A shell's centre is the mean energy of the middle 80% of its filled states, over all its element's atoms, and its marks are the means around their 10% and 90% points. Its count includes its share of the bonds, so a formally empty shell has one too.", "What a shell has below the lowest energy that is counted, as in the 2s bands of N, O and F, is left out, so its count can be short.", "Energies are from the valence-band top, and states are counted down to −12 eV. A shell may have gaps between its marks, so its centre is a mean and needn't be a level. Weight in a distant band can pull a mark far out, and the centre too.", "The shares of the highest filled and the lowest empty state are means over any states that are degenerate with them. Those within 0.3 eV can differ, since a flatter band nearby can outweigh that state.", "The rest of the states lies in shells that aren't named, such as most elements' outer s, or in no orbital, as between the atoms. Most metals' empty p shells aren't projected on, so their neighbours' counts and shares take in part of that weight.", "The empty d shell of Ra is projected on for the shares, and not for the counts.", "The d shells of Ra and Yb are wide enough to take in part of the neighbours' states, so their weight in the filled states can be too high.", "These states are calculated without spin–orbit coupling, which would split Ta 5d and Yb 4f.", "The remaining notes are on the crystal's structure and ground state.", "Nearly all the compounds of Ra from which the hull is built are copies of like elements' compounds, so a missing competing phase is likelier than usual.", "r²SCAN binds trivalent Yb too weakly, by about 0.6 eV for each Yb atom beyond its usual error, and divalent YbCl₂ by 0.4, in our tests against measurement. It also puts Yb's filled 4f levels too high, which narrows the gap of a compound of divalent Yb or closes it.", "Beside the open 4f shell of trivalent Ce, Eu or Yb, the gap in r²SCAN usually opens at the 4f levels, and was 4 to 8 times too narrow in our tests on five oxides.", "With spin–orbit coupling a gap in r²SCAN is usually too narrow, so it needn't be nearer the real one than the gap without.", "r²SCAN can choose the wrong magnetic order, or give one to a crystal that really has none."], "caution": "The crystal's structure or ground state is in some doubt; see the notes after the results.", "values": {"filled_shells": {"Yb 5d": {"electrons_per_atom": 1.3, "centre_eV": -3.16, "lower_mark_eV": -8.5, "upper_mark_eV": -1.4}, "Yb 4f": {"electrons_per_atom": 13.0, "centre_eV": -1.38, "lower_mark_eV": -2.4, "upper_mark_eV": -0.3}, "Ta 5d": {"electrons_per_atom": 2.4, "centre_eV": -3.52, "lower_mark_eV": -5.1, "upper_mark_eV": -2.6}, "O 2p": {"electrons_per_atom": 5.1, "centre_eV": -2.1, "lower_mark_eV": -4.0, "upper_mark_eV": -0.7}}, "shares_within_0.3_eV_of_the_valence_band_top_percent": {"Yb 4f": 76, "O 2p": 22, "Ta 5d": 1, "the rest": 1}, "shares_within_0.3_eV_of_the_conduction_band_bottom_percent": {"Yb 4f": 91, "O 2p": 7, "Ta 5d": 1, "the rest": 1}, "shares_of_the_highest_filled_state_percent": {"Yb 4f": 53, "O 2p": 45, "Ra 6d": 1, "the rest": 2}, "shares_of_the_lowest_empty_state_percent": {"Yb 4f": 96, "O 2p": 2, "Ta 5d": 1, "the rest": 1}, "other_spins_edge_below_the_valence_band_top_eV": 0.32, "other_spins_edge_above_the_conduction_band_bottom_eV": 2.88, "top_and_bottom_have_opposite_spins": false}, "structure": {"cell": {"a": 8.484}, "sites": [["Ra", "8c", 0.25, 0.25, 0.25], ["Yb", "4a", 0, 0, 0], ["Ta", "4b", 0.5, 0.5, 0.5], ["O", "24e", 0.2635, 0, 0]], "relaxed_in": "r²SCAN", "starting_structure": "a guess, made by putting other elements into another crystal's structure, with its cell estimated from like compounds, by learned potentials and a fit to DFT's volumes"}, "ground_state": {"method": "r²SCAN", "program": "our DFT code", "energy_above_hull_meV_per_atom": 0, "magnetic_order": "ferromagnetic", "kind_of_order_is_decided_in_this_method": false}, "notes_on_the_results": {"notes": ["The remaining notes are on the crystal's structure and ground state.", "The magnetic order is undecided, since the lowest states are too close to rank with confidence."]}, "run_times": {"this_property": ["Our DFT code, r²SCAN single point with density of states, 2 runs (10 atoms, 6×6×6 k-mesh, 12×12×12 k-mesh for the density of states, spin-polarised): 67 to 92 s each on 16 vCPUs (Intel Xeon).", "Of these, the runs added for the analysis of the shells (methods run: r²SCAN) used 18 vCPU-minutes.", "Of these, the runs added for the analysis of the band edges (methods run: r²SCAN) used 25 vCPU-minutes.", "A calculation may also rest on runs that weren't added for it."]}}